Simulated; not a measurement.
{"formula": "DyVO4", "space_group": "I4_1/amd", "property": "the elastic constants, and the bulk, shear and Young's moduli", "method": {"name": "small strains, starting from the crystal as relaxed in RPBE", "program": "our DFT code", "run_in": "RPBE", "as_run": ["Our DFT code strained the relaxed crystal, in RPBE."], "in_general": "The cell is strained slightly along each independent direction, its atoms are relaxed, and the elastic constants are read from the stresses, in the ground state's own method and magnetic order. The moduli are Hill's means for a dense polycrystal at 0 K. They say how a perfect crystal gives at first, and nothing of when it yields or breaks. Our DFT code, VASP or ABINIT gives the forces and stresses, and our own scripts fit the constants to them. Outside our DFT code they also relax the atoms, and they correct VASP's stress for its cutoff.", "caveats": ["Our PAW files hold the 4f electrons of Dy in the core, as those of a trivalent ion, so its 4f moments and levels are left out unless a method treats that shell by name."]}, "notes": ["Our DFT code strained the relaxed crystal, in RPBE."], "values": {"bulk_modulus_in_GPa": 115, "shear_modulus_in_GPa": 47, "Young's_modulus_in_GPa": 124}, "structure": {"origin_choice": 2, "cell": {"a": 7.274, "c": 6.356}, "sites": [["Dy", "4a", 0, 0.75, 0.125], ["V", "4b", 0, 0.25, 0.375], ["O", "16h", 0, 0.0672, 0.2015]], "relaxed_in": "RPBE", "starting_structure": "a measured one from the Crystallography Open Database"}, "notes_on_the_results": {"notes": ["Elastic constants in GPa (atoms relaxed under strains of about 1%, x along a and y in the plane of a and b): C₁₁ = 201, C₁₂ = 38.0, C₁₃ = 76.5, C₃₃ = 277, C₄₄ = 42.8, C₆₆ = 19.3.", "A polycrystal, by Hill's mean: bulk modulus 115 GPa, shear modulus 47.0 GPa, Young's modulus 124 GPa, Poisson's ratio 0.32."]}, "run_times": {"this_calculation": ["Our DFT code, RPBE relaxation in a fixed cell for the elastic constants, 2 runs (12 atoms, 5×5×5 k-mesh, 6 steps): 42 to 50 s each on 16 vCPUs (Intel Xeon).", "Our DFT code, RPBE relaxation in a fixed cell for the elastic constants, 2 runs (12 atoms, 5×5×5 k-mesh): 16 s (3 steps) and 19 s (4 steps) on 4 vCPUs (Intel Xeon).", "Together these used 27 vCPU-minutes."]}}